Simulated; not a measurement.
{"series": "Core levels after a step on hydroxylated MgO(111), with 13.1 bridging OH per nm²: HfL₄ binds at O–H and loses L as HL", "what_changes": "the ligand L", "about": "These values are gathered from the members' own records, and the series may have further members that aren't given here. A pair of members is compared in the methods that have both. The methods disagree on it if two put it in opposite orders, each by more than any stated margin, and it's otherwise too close to tell if one is within that margin. Signs are counted likewise. A percentage is null where the mean size is within the margin. Agreement between methods doesn't show that they're right.", "quantities": [{"quantity": "Hf 4f7/2 binding energy from the clean face's vacuum level, in eV", "methods_and_checks": ["Plane-wave PAW DFT in VASP 6.6.1, as the difference of total energies with and without a core hole, corrected on a surface for the hole's periodic images. Each functional takes the same structure, which r²SCAN+rVV10 in our DFT code relaxed, mostly from a learned potential's proposal. Each element's binding energies are tied to one measured line, so the functionals' agreement on their size shows little, and it's their changes between members that test them. The runs have a frozen core, and on our test molecules r²SCAN's 2p shifts of Al, Si, P and S were on average 6 to 7% larger than all-electron PySCF's, by up to 0.6 eV, and some metals' were off by as large a share or more. A small shift whose initial- and final-state parts nearly cancel can be off by a larger one. A member with unlike atoms of an element gives the sort that its note names. Unless the quantity names an element, that atom can be of another element from one member to the next, as the one that binds comes first. Outside metals each face has its own zero, its vacuum level, so a change of binding energy between faces includes that of their potentials, and spectra wouldn't show it as it stands. Members can differ in their site and coverage, and their own records have the known errors."], "members": [{"member": "Cl", "note": "4f7/2 of Hf in Cl3Hf, bonded to 3 Cl, and to 3 O of the surface; its sort is unchecked against measurements", "r²SCAN": 19.43, "HSE06": 19.38, "PBEsol": 19.04}, {"member": "NMe₂", "note": "4f7/2 of Hf in C6H18HfN3, bonded to 3 N, and to 3 O of the surface; its sort is unchecked against measurements", "r²SCAN": 18.15, "HSE06": 18.11, "PBEsol": 17.82}], "agreement": {"margin": 0.1, "all methods": {"on_each_member's_sign": {"agree": 2, "disagree": 0}, "on_each_pair's_order": {"agree": 1, "disagree": 0}}, "HSE06 against r²SCAN": {"on_each_member's_sign": {"agree": 2, "disagree": 0}, "on_each_pair's_order": {"agree": 1, "disagree": 0}, "mean_difference": -0.045, "mean_absolute_difference_as_percent_of_the_mean_size": 0.2, "mean_absolute_difference_in_changes_between_members_as_percent_of_their_mean_size": 0.8}, "PBEsol against r²SCAN": {"on_each_member's_sign": {"agree": 2, "disagree": 0}, "on_each_pair's_order": {"agree": 1, "disagree": 0}, "mean_difference": -0.36, "mean_absolute_difference_as_percent_of_the_mean_size": 1.9, "mean_absolute_difference_in_changes_between_members_as_percent_of_their_mean_size": 4.7}}}, {"quantity": "shift from the substrate's own line, of a surface atom that the species has changed, in eV", "methods_and_checks": ["Plane-wave PAW DFT in VASP 6.6.1, as the difference of total energies with and without a core hole, corrected on a surface for the hole's periodic images. Each functional takes the same structure, which r²SCAN+rVV10 in our DFT code relaxed, mostly from a learned potential's proposal. Each element's binding energies are tied to one measured line, so the functionals' agreement on their size shows little, and it's their changes between members that test them. The runs have a frozen core, and on our test molecules r²SCAN's 2p shifts of Al, Si, P and S were on average 6 to 7% larger than all-electron PySCF's, by up to 0.6 eV, and some metals' were off by as large a share or more. A small shift whose initial- and final-state parts nearly cancel can be off by a larger one. A member with unlike atoms of an element gives the sort that its note names. Unless the quantity names an element, that atom can be of another element from one member to the next, as the one that binds comes first. Outside metals each face has its own zero, its vacuum level, so a change of binding energy between faces includes that of their potentials, and spectra wouldn't show it as it stands. Members can differ in their site and coverage, and their own records have the known errors."], "members": [{"member": "Cl", "note": "1s of surface O bonded to 3 Mg, and to Hf of the species; its sort is unchecked against measurements", "r²SCAN": 0.34, "HSE06": 0.37, "PBEsol": 0.33}, {"member": "NMe₂", "note": "1s of surface O bonded to 3 Mg, and to Hf of the species; its sort is unchecked against measurements", "r²SCAN": -0.33, "HSE06": -0.28, "PBEsol": -0.32}], "agreement": {"margin": 0.1, "all methods": {"on_each_member's_sign": {"agree": 2, "disagree": 0}, "on_each_pair's_order": {"agree": 1, "disagree": 0}}, "HSE06 against r²SCAN": {"on_each_member's_sign": {"agree": 2, "disagree": 0}, "on_each_pair's_order": {"agree": 1, "disagree": 0}, "mean_difference": 0.04, "mean_absolute_difference_as_percent_of_the_mean_size": 11.9, "mean_absolute_difference_in_changes_between_members_as_percent_of_their_mean_size": 3.0}, "PBEsol against r²SCAN": {"on_each_member's_sign": {"agree": 2, "disagree": 0}, "on_each_pair's_order": {"agree": 1, "disagree": 0}, "mean_difference": 0.0, "mean_absolute_difference_as_percent_of_the_mean_size": 3.0, "mean_absolute_difference_in_changes_between_members_as_percent_of_their_mean_size": 3.0}}}]}